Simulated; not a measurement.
{"formula": "TiNiGa", "space_group": "P6_3/mmc", "property": "a calculation that gave no result", "of": {"calculation": "magnetocrystalline anisotropy", "settings": {"functional": "r2SCAN", "self-consistent": false}}, "method": {"name": "magnetocrystalline anisotropy, for the crystal as relaxed in r²SCAN", "program": "dft"}, "notes": ["The remaining notes are on the crystal's structure and ground state.", "r²SCAN can give a metal moments that are too large, or that the real one lacks, and can choose the wrong order."], "caution": "The crystal's structure or ground state is in some doubt; see the notes after the results.", "structure": {"cell": {"a": 4.167, "c": 5.419}, "sites": [["Ti", "2a", 0, 0, 0], ["Ni", "2c", "1/3", "2/3", 0.25], ["Ga", "2d", "1/3", "2/3", 0.75]], "relaxed_in": "r²SCAN", "starting_structure": "a calculated one from the Alexandria database"}, "ground_state": {"method": "r²SCAN", "program": "dft", "energy_above_hull_meV_per_atom": 29, "magnetic_order": "antiferromagnetic"}, "notes_on_the_results": {"notes": ["The anisotropy is not settled, since the spins' response to spin–orbit coupling could not be solved.", "The remaining notes are on the crystal's structure and ground state.", "The crystal lies 29 meV per atom above another structure of this formula, a measured one (COD 1522447) in space group P-62m.", "In its magnetic order, a distortion shifts atoms by up to 0.02 Å, which is averaged out in the structure that is given."]}, "run_times": {"this_calculation": ["r²SCAN single point with force-theorem magnetic anisotropy, stopped by an error (12 atoms, 324 k-points, spin-polarised): 43 s on 16 vCPUs (AMD EPYC)."]}}